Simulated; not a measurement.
{"formula": "Sr2InGa7", "space_group": "P-4m2", "property": "surface energy and work function", "of": {"face": "(1 0 0)", "terminations": ["SrInGa3, with SrGa4 at 2.25 Å beneath it as cut", "SrGa4, with SrInGa3 at 2.25 Å beneath it as cut"]}, "method": {"name": "r²SCAN on a slab", "program": "dft", "known_error": "In our r²SCAN tests, work functions were 0.2 eV too low on average and up to 0.7 (37 faces of 16 crystals), and five elements' mean surface energies within 21% of measurement; compounds' are untested."}, "notes": ["The surface stress is rough: in our test on one face of a metal, it went from 0.8 to 1.9 N/m with the mesh and the thickness.", "The cut breaks 22.6 Sr–Ga (3.41 to 3.59 Å), 10.3 Ga–Ga (2.64 to 3.18 Å), 6.2 In–Ga (2.72 to 3.18 Å) and 2.1 Sr–In (3.59 Å) bonds per nm², for the two new faces together.", "The slab's two sides differ, so its energy and stress are their means, and any pair of numbers is in the order of the terminations.", "The slab is bare and stoichiometric. A learned potential (PET-OMat) chose its cut and starting positions, from which r²SCAN relaxed it, with its middle held. A reconstruction may have been missed, and no other thickness was tried."], "values": {"mean_surface_energy_J_per_m2": 0.7, "work_function_eV": [3.8, 3.77], "mean_tensile_surface_stress_averaged_over_directions_N_per_m": 1.6, "outer_atoms_move_out_from_slab_middle_A": [{"Sr": -0.06, "In": 0.28, "Ga": -0.01}, {"Sr": -0.06, "Ga": {"least": 0.04, "greatest": 0.15}}]}, "structure": {"cell": {"a": 4.496, "c": 10.843}, "sites": [["Sr", "2g", 0, 0.5, 0.258], ["In", "1a", 0, 0, 0], ["Ga", "1b", 0.5, 0.5, 0], ["Ga", "1c", 0.5, 0.5, 0.5], ["Ga", "1d", 0, 0, 0.5], ["Ga", "2g", 0, 0.5, 0.6275], ["Ga", "2g", 0, 0.5, 0.8582]], "relaxed_in": "r²SCAN", "starting_structure": "a calculated one from the Alexandria database", "slab": {"atoms": 30, "thickness_A": 13.5, "surface_cell": {"a": 4.5, "b": 10.84, "gamma": 90.0}}}, "ground_state": {"method": "r²SCAN", "program": "dft", "energy_above_hull_meV_per_atom": 12, "magnetic_order": "none"}, "run_times": {"this_property": ["The learned potential PET-OMat, first guess at the structure, which DFT may not use (10 atoms): 9 s on 4 vCPUs (AMD EPYC).", "The learned potential PET-OMat, screening and relaxations of candidate slabs, 3 runs (at most 112 atoms): from 28 s (1 face) to 4.8 min (13 faces) on 16 vCPUs, summing to 6.1 min.", "r²SCAN relaxation in a fixed cell, 4 runs (cell with vacuum): from 19 s (10 atoms, 81 k-points, 7 steps) to 54 s (40 atoms, 18 k-points, 5 steps) on 16 vCPUs, summing to 2.5 min.", "r²SCAN single point, 7 runs: from 15 s (10 atoms, 1,014 k-points) to 94 s (30 atoms, 65 k-points, cell with vacuum) on 16 vCPUs, summing to 5.0 min.", "r²SCAN single point (10 atoms, 169 k-points, cell with vacuum): 45 s on 4 vCPUs (Intel Xeon).", "Together these used 3.7 vCPU-hours.", "These runs were for 4 cuts of its faces together."]}}